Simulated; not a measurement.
{"formula": "LuC2", "space_group": "I4/mmm", "property": "relaxed structure and ground state", "method": {"name": "PBEsol", "program": "dft", "in_general": "The crystal is relaxed with density functional theory in a plane-wave PAW code, using PBEsol, a GGA functional, with spin. DFT starts from a learned potential's guess (PET-MAD or PET-OMat) where that lies near the starting structure, and from the starting structure too where the guess goes far. A few collinear magnetic orders are tried wherever a moment survives, and the relaxation keeps the starting symmetry unless such an order lowers it. All this is at 0 K, for perfectly ordered crystals, without zero-point energy, spin–orbit coupling, a Hubbard U or long-range dispersion forces."}, "values": {"volume_Å3_per_atom": 12.31, "density_g_per_cm3": 8.95, "formation_energy_eV_per_atom": -0.172, "band_gap_eV": 0.0, "magnetic_order": "none"}, "structure": {"cell": {"a": 3.511, "c": 5.993}, "sites": [["Lu", "2a", 0, 0, 0], ["C", "4e", 0, 0, 0.391]], "relaxed_in": "PBEsol", "starting_structure": "a calculated one from the Materials Project", "before_relaxation": {"space_group": "I4/mmm", "cell": {"a": 3.566, "c": 6.058}, "sites": [["Lu", "2a", 0, 0, 0], ["C", "4e", 0, 0, 0.3921]]}}, "notes_on_the_results": {"notes": ["Relaxed LuC₂: space group I4/mmm, 3 atoms in the primitive cell, 12.31 Å³ per atom, 8.95 g/cm³", "Neighbours: Lu has 10 C (2 at 2.34 and 8 at 2.57 Å) and 4 Lu at 3.51 Å. C has 1 C at 1.31 Å and 5 Lu (1 at 2.34 and 4 at 2.57 Å).", "Formation energy: −0.172 eV per atom, from hcp Lu (space group P6_3/mmc) and graphite (space group P6_3/mmc).", "Magnetism: no moments. No lower state came from starting with parallel spins.", "Band gap (PBEsol): none, so it is a metal. The density of states at the Fermi level, averaged over about 0.1 eV, is 0.23 per eV per atom."]}, "run_times": {"this_calculation": ["PBEsol single point, 4 runs (3 atoms): from 4 s (245 k-points, spin-polarised) to 6 s (800 k-points, spin-polarised, light settings) on 4 vCPUs (AMD EPYC), summing to 19 s.", "PBEsol relaxation, 2 runs (3 atoms, 6 steps): 8 s (972 k-points) and 13 s (19×19×19 k-mesh) on 4 vCPUs (AMD EPYC).", "PBEsol single point with band energies (3 atoms, 1,152 k-points, bands at 463 k-points): 9 s on 4 vCPUs (AMD EPYC).", "Together these used 3.3 vCPU-minutes."]}}